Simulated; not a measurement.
{"formula": "Cs3RbNp2Se6", "space_group": "C2/m", "property": "refractive index and optical absorption", "method": {"name": "r²SCAN+rVV10 by independent particles, moved to HSE06's gap, without excitons, local fields, phonons or spin–orbit coupling", "program": "dft", "known_error": "We have no test on magnets, and in our tests on 54 other crystals with direct gaps over 1.2 eV, it missed the refractive index measured below the gap by 3% on average."}, "notes": ["In a magnet one shift for all transitions is crude, and those within an ion's own shell, which colour many such crystals, are missing. With Np, spin–orbit coupling could lower the edge by anything from almost nothing to about 1.2 eV, and no value from this spectrum is corrected for that. If p, d or f levels of Np form a band edge, spin–orbit coupling mixes them, which can brighten a weak or forbidden transition, though not one that parity forbids, and can shrink the spread between polarisations. r²SCAN+rVV10 misplaces the f levels of Np, so the transitions from or to them are unreliable.", "Spin–orbit coupling, which is left out, splits a partly filled f shell, and may change the gap and this spectrum markedly.", "The onsets share the error of HSE06's gap. We have no test on such magnets, and in our tests on four magnetic dioxides of actinides HSE06 missed the measured gap by 0.3 eV on average.", "The remaining notes are on the crystal's structure and ground state.", "A partly filled 5f shell has several states in r²SCAN, and a calculation can end in one that is up to 0.1 eV per atom above the lowest, with another gap and another ranking of the magnetic orders.", "The ground state's moments on neptunium are the spins alone, without the orbital moments that spin–orbit coupling brings. The real moments on neptunium, and their order, may be quite different, or they may vanish.", "r²SCAN puts the filled 5f levels of neptunium too high and the empty ones too low, so the real gap may be much wider than r²SCAN's.", "With spin–orbit coupling a gap in r²SCAN+rVV10 is usually too narrow, so it needn't be nearer the real one than the gap without.", "r²SCAN+rVV10 can choose the wrong magnetic order, or give one to a crystal that really has none."], "caution": "Some of these results are doubtful; see the notes after them.", "structure": {"cell": {"a": 20.761, "b": 4.354, "c": 9.844, "beta": 107.82}, "sites": [["Cs", "2a", 0, 0, 0], ["Cs", "4i", 0.3491, 0, 0.6683], ["Rb", "2c", 0, 0, 0.5], ["Np", "4i", 0.3279, 0, 0.1638], ["Se", "4i", 0.1761, 0, 0.6478], ["Se", "4i", 0.1819, 0, 0.044], ["Se", "4i", 0.4629, 0, 0.2345]], "relaxed_in": "r²SCAN+rVV10", "starting_structure": "a calculated one from the Alexandria database"}, "values": {"refractive_index_at_long_wavelengths": 2.26, "electronic_permittivity": 5.1, "refractive_index_at_589_nm": 2.52, "refractive_index_at_589_nm_by_polarisation": {"at 8° from c": 2.32, "at 4° from b": 2.43, "nearly perpendicular to the bc plane": 2.78}, "birefringence_at_long_wavelengths": 0.206, "birefringence_at_589_nm": 0.459, "abbe_number": null, "onset_of_direct_absorption_at_1_per_μm_eV": 1.91, "onset_above_band_gap_eV": 0.16, "onset_of_direct_absorption_at_10_per_μm_eV": 2.98, "direct_absorption_at_589_nm_per_μm": 4.6, "efficiency_of_an_ideal_solar_cell_0.5_μm_thick_by_direct_absorption_percent": 22.9}, "ground_state": {"method": "r²SCAN+rVV10", "program": "dft", "energy_above_hull_meV_per_atom": 7, "magnetic_order": "antiferromagnetic"}, "notes_on_the_results": {"notes": ["Every transition is moved up by 0.85 eV, which makes the least direct gap 1.75 eV, as in HSE06. That is also its band gap.", "The transition across r²SCAN+rVV10's least direct gap is forbidden or nearly so: its Kane energy 2|p|²/m is under 0.01 eV. The first transition at that point whose mean Kane energy is 1 eV or more lies 3.02 eV higher.", "Some polarisation reaches 1 per μm at 1.85 eV, and at 2.02 eV all of them do, a spread of 0.17 eV. The first polarisation lies at 31° from b and the last at 27° from c, 83° apart.", "Up to 9 eV, the mean ε₂, smoothed by 0.1 eV, has peaks of 4.7 at 4.9 eV and 5.6 at 7.9 eV.", "Light of 589 nm lies above the direct gap, so the index there is the real part of a complex one, which we haven't tested and which can change fast with the wavelength. The mean index rises by 0.0360 from 656 to 486 nm, for an Abbe number of 41.8, which doesn't count, since the crystal absorbs at or near those wavelengths.", "Sunlight (AM1.5G) offers 21.1 mA/cm² above the band gap of 1.75 eV, of which a film 500 nm thick on a mirror, with no reflection at its front, absorbs 17.2. With only the radiative loss of a perfect absorber with that gap, a film's efficiency would be 22.9%.", "The remaining notes are on the crystal's structure and ground state.", "The ground state's band edges weren't searched for again with spin–orbit coupling, so its gap with that may be too wide."]}, "run_times": {"this_property": ["HSE06 single point with band energies, with its SCF unconverged (24 atoms, 8 k-points, bands at 5 k-points, spin-polarised): 6.4 min on 32 vCPUs (Intel Xeon).", "HSE06 single point with band energies, 2 runs (24 atoms, 8 k-points, bands at 5 k-points, spin-polarised): 35 to 71 min each on 32 vCPUs (Intel Xeon).", "PBEsol+U single point, 2 runs (24 atoms, 6 k-points, spin-polarised): 65 s to 13 min each on 4 vCPUs (Intel Xeon).", "PBEsol+U search for the lowest filling of the orbitals (24 atoms, 6 k-points, spin-polarised, light settings): 22 min on 4 vCPUs (Intel Xeon).", "r²SCAN+rVV10 single point with independent-particle optics, with its SCF unconverged (24 atoms, 48 k-points, 192 empty bands, spin-polarised): 5.3 min on 16 vCPUs (Intel Xeon).", "r²SCAN+rVV10 single point with independent-particle optics (24 atoms, 48 k-points, 192 empty bands, k·p interpolation between the k-points, spin-polarised): 81 min on 32 vCPUs (Intel Xeon).", "r²SCAN+rVV10 single point with independent-particle optics (24 atoms, 48 k-points, 1 k-point for the optics, 88 empty bands, spin-polarised): 35 min on 16 vCPUs (Intel Xeon).", "Together these used 116 vCPU-hours."]}}